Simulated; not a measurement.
{"material": "amorphous Ge₂₈Te₄₇S₂₅", "family": "selector and phase-change alloys", "design": {"base": "Te", "second": "Ge", "second_percent": 28, "third": "S", "third_percent": 25, "fourth": null, "fourth_percent": 0}, "nominal_atomic_percent": {"Ge": 28.0, "S": 25.0, "Te": 47.0}, "method": "One cell of this glass, which learned potentials quenched from the melt and DFT then relaxed. One cell's values scatter about the glass's. The melts were cooled under a load, which was chosen to bring six trial glasses near their measured densities. So fast a quench leaves more disorder than a real glass has, and the composition may really crystallise or unmix. VASP then calculated the cells in r²SCAN+rVV10 at one k-point, without spin. A cell counts as relaxed if no force is over 0.15 eV/Å. A learned potential proposes how the ions follow a strain or a field, and directions in which it slides are pinned. That can leave one cell's modulus a fifth too high. The moduli are Voigt's averages, an upper bound. Neighbours are counted within 0.4 Å of the sum of their covalent radii but not across four-membered rings, and their means are over the atoms. The mean bond length averages each kind of bond's median. The formation energy is from the elements' crystals and molecules, whose runs had their own cutoff and k-meshes, with no correction. The electrons' responses are plain r²SCAN's. The spectrum is of independent electrons on a finer mesh, with the empty bands raised by HSE06's shift. Tauc's line is fitted where α is 100,000 to 400,000 per cm. The index is at 1550 nm, from that spectrum alone. The index leaves out the defects' absorption, below the Tauc gap or under 0.25 eV in r²SCAN. A nearly gapless cell's index can be a fifth from the others'.", "check_against_measurements": {"summary": "Against measurements on chalcogenide films and glasses, this method's mean error, and its root-mean-square error in a change, were: density 3% low and 4% (32 cases, and 1 with no value); Young's modulus 14% low and 20% (32 cases); index 7% high and 11% (18 cases); dielectric constant κ 4% high and 24% (8 cases, and 2 with no value); Tauc gap 22% low and 29% (27 cases). Over amorphous materials of all sorts, they were 1% high and 2% for 50 bond lengths, and 1% high and 13% for 53 coordination numbers. Between like materials the Tauc gap did no better than predicting no change. There were too few cases to judge dielectric constant κ. No formation energy or thermal conductivity was compared.", "properties": {"density": {"bar": "met", "least_change_taken_as_resolved": "10%"}, "Young's modulus": {"bar": "missed, with an error in a change of 20%, against a bar of 13% and 44% for predicting no change", "least_change_taken_as_resolved": "22%"}, "refractive index": {"bar": "missed, with an error in a change of 11%, against a bar of 3.5% and 22% for predicting no change", "least_change_taken_as_resolved": "13%"}, "mean bond length": {"bar": "missed, with an error in a change of 2.7% among films, against a bar of 2% and 22% for predicting no change", "least_change_taken_as_resolved": "4%"}, "mean coordination number": {"bar": "missed, with an error in a change of 13% (15% among films), against a bar of 10% and 69% for predicting no change", "least_change_taken_as_resolved": "17%"}}, "failed": {"Tauc gap, between like materials": "an error in a change of 29%, against a bar of 9% and 24% for predicting no change"}}, "atoms_in_the_cell": {"Ge": 28, "S": 25, "Te": 47}, "density_g_per_cm3": 4.64, "youngs_modulus_gpa": 19.148, "mean_coordination": 2.58, "mean_bond_length_angstrom": 2.506, "formation_energy_ev_per_atom": -0.066, "refractive_index": 3.357, "tauc_gap_ev": 0.825, "bulk_modulus_gpa": 15.037, "shear_modulus_gpa": 7.434, "hse06_gap_between_levels_at_gamma_ev": 1.144, "failures": ["It gave no response to a field. The electrons didn't reach self-consistency."], "structure_from_the_learned_potential": {"cubic_cell_side_angstrom": 14.623, "positions_angstrom": {"Ge": [[6.211, 8.27, 14.324], [4.828, 0.785, 11.066], [1.093, 10.97, 9.08], [11.677, 0.355, 11.498], [10.341, 9.936, 8.987], [13.082, 4.526, 10.75], [0.619, 6.336, 1.942], [11.667, 14.06, 3.755], [11.224, 8.276, 12.03], [6.908, 4.364, 8.198], [5.92, 12.602, 12.628], [13.828, 3.464, 3.436], [7.253, 10.872, 8.104], [5.628, 8.228, 6.328], [11.62, 2.772, 2.551], [4.939, 1.729, 3.358], [10.178, 0.394, 0.408], [6.366, 9.0, 3.034], [3.254, 14.441, 12.763], [12.822, 11.314, 6.142], [5.511, 11.85, 5.233], [5.739, 4.606, 6.012], [11.935, 6.725, 3.01], [13.694, 14.447, 8.526], [8.517, 10.393, 12.483], [3.243, 8.69, 1.47], [14.598, 14.469, 13.419], [14.337, 7.338, 10.857]], "S": [[14.579, 5.662, 12.263], [2.058, 7.07, 0.428], [11.924, 1.792, 0.578], [7.213, 8.571, 12.321], [7.371, 8.288, 4.914], [5.256, 6.304, 13.955], [4.615, 13.425, 14.214], [13.371, 1.457, 12.427], [13.38, 7.463, 1.455], [6.746, 14.261, 11.383], [0.363, 4.12, 1.615], [10.669, 1.459, 4.069], [7.728, 8.386, 1.32], [13.275, 9.082, 11.813], [13.136, 6.395, 9.269], [9.904, 8.105, 10.238], [7.586, 11.806, 13.917], [4.338, 10.018, 5.882], [7.014, 12.672, 6.666], [10.45, 9.867, 13.438], [10.174, 14.137, 12.938], [4.35, 6.389, 6.072], [4.483, 9.681, 14.503], [4.553, 7.642, 2.904], [9.167, 9.941, 7.136]], "Te": [[3.165, 14.462, 2.775], [10.484, 2.052, 9.932], [5.685, 5.691, 10.047], [1.426, 11.467, 14.584], [9.785, 4.208, 5.815], [10.814, 8.834, 3.976], [13.505, 12.577, 0.337], [12.042, 1.591, 7.586], [1.194, 1.048, 9.457], [12.78, 9.611, 8.125], [13.358, 10.04, 3.913], [0.227, 12.89, 6.769], [7.198, 0.45, 3.378], [4.753, 4.101, 2.268], [1.332, 13.028, 11.67], [7.236, 1.804, 8.423], [1.353, 6.571, 4.428], [1.973, 10.63, 2.604], [4.553, 1.216, 8.484], [5.238, 3.036, 12.241], [1.515, 8.722, 7.552], [8.61, 5.305, 12.279], [13.408, 5.611, 5.009], [6.4, 11.581, 2.83], [10.34, 12.875, 1.852], [14.224, 14.374, 3.054], [12.567, 12.884, 10.257], [3.639, 12.177, 9.13], [3.977, 2.736, 5.629], [2.626, 3.84, 11.78], [0.251, 3.52, 8.548], [7.879, 1.61, 0.763], [2.714, 4.773, 9.169], [6.196, 8.266, 8.865], [1.912, 1.337, 14.402], [9.197, 5.553, 8.107], [8.936, 11.824, 10.269], [2.032, 8.408, 10.219], [10.298, 4.946, 2.008], [11.272, 5.852, 12.974], [6.791, 4.731, 0.388], [10.667, 12.684, 5.77], [4.83, 10.74, 11.142], [0.118, 1.66, 5.05], [7.485, 4.537, 4.117], [3.55, 13.569, 5.355], [8.724, 2.572, 12.475]]}}, "structure_relaxed_by_dft": {"cubic_cell_side_angstrom": 14.676, "positions_angstrom": {"Ge": [[6.216, 8.273, 14.44], [4.918, 0.778, 11.052], [1.215, 10.927, 9.2], [11.694, 0.44, 11.524], [10.412, 9.874, 9.04], [13.183, 4.572, 10.827], [0.636, 6.397, 2.004], [11.632, 14.191, 3.75], [11.32, 8.276, 12.127], [6.99, 4.324, 8.227], [6.009, 12.601, 12.664], [13.893, 3.462, 3.42], [7.335, 10.823, 8.135], [5.599, 8.234, 6.405], [11.673, 2.847, 2.515], [5.004, 1.718, 3.372], [10.176, 0.45, 0.381], [6.321, 9.018, 3.094], [3.3, 14.53, 12.712], [12.757, 11.407, 6.155], [5.487, 11.833, 5.274], [5.812, 4.611, 6.054], [11.962, 6.772, 3.028], [13.653, 14.541, 8.491], [8.587, 10.378, 12.598], [3.228, 8.753, 1.491], [14.644, 14.589, 13.392], [14.456, 7.387, 11.038]], "S": [[14.595, 5.71, 12.467], [2.045, 7.133, 0.451], [11.911, 1.861, 0.521], [7.27, 8.554, 12.452], [7.357, 8.397, 5.003], [5.283, 6.302, 14.071], [4.571, 13.372, 14.164], [13.421, 1.541, 12.409], [13.434, 7.505, 1.497], [6.823, 14.258, 11.393], [0.443, 4.173, 1.662], [10.679, 1.579, 4.046], [7.713, 8.371, 1.405], [13.351, 9.148, 11.909], [13.335, 6.483, 9.374], [10.026, 8.042, 10.312], [7.657, 11.823, 14.01], [4.296, 10.033, 5.984], [7.027, 12.63, 6.679], [10.527, 9.851, 13.545], [10.365, 14.107, 13.039], [4.368, 6.377, 6.108], [4.48, 9.696, 14.55], [4.474, 7.702, 2.991], [9.28, 9.939, 7.165]], "Te": [[3.223, 14.504, 2.787], [10.496, 2.146, 9.976], [5.701, 5.628, 10.076], [1.375, 11.594, 14.622], [9.848, 4.227, 5.802], [10.795, 8.867, 3.957], [13.501, 12.677, 0.218], [11.987, 1.588, 7.531], [1.144, 1.082, 9.296], [12.823, 9.679, 8.142], [13.287, 10.138, 3.918], [0.124, 12.965, 6.75], [7.248, 0.409, 3.371], [4.796, 4.042, 2.202], [1.334, 13.142, 11.644], [7.256, 1.737, 8.367], [1.266, 6.666, 4.515], [1.945, 10.708, 2.579], [4.546, 1.236, 8.49], [5.195, 3.071, 12.233], [1.711, 8.657, 7.77], [8.686, 5.304, 12.401], [13.398, 5.589, 5.018], [6.335, 11.584, 2.845], [10.215, 13.02, 1.901], [14.174, 14.447, 2.995], [12.565, 13.003, 10.293], [3.702, 12.25, 9.373], [4.009, 2.781, 5.599], [2.574, 3.814, 11.731], [0.234, 3.598, 8.457], [7.84, 1.591, 0.692], [2.734, 4.795, 9.108], [6.253, 8.217, 8.918], [1.93, 1.341, 14.406], [9.246, 5.615, 8.07], [9.029, 11.754, 10.344], [2.116, 8.483, 10.46], [10.302, 5.022, 2.016], [11.427, 5.818, 13.013], [6.885, 4.702, 0.319], [10.581, 12.775, 5.744], [5.155, 10.674, 11.104], [0.105, 1.635, 5.023], [7.541, 4.625, 4.112], [3.528, 13.553, 5.338], [8.667, 2.565, 12.456]]}}, "run_times": ["melt and quench on a learned NEP in LAMMPS, and an anneal on PET-MAD-S 1.6, 6 runs (100 atoms): 782 to 1,679 s each on 4 vCPUs (AMD EPYC, Intel Xeon).", "r²SCAN+rVV10 relaxation in VASP, 6 runs (100 atoms): 668 to 4,033 s each on 16 vCPUs (AMD EPYC).", "r²SCAN response to a field in VASP, with no result, 2 runs: 8,132 to 12,681 s each on 16 vCPUs (AMD EPYC).", "r²SCAN+rVV10 elastic constants in VASP, 6 runs (100 atoms): 1,230 to 1,555 s each on 16 vCPUs (AMD EPYC, Intel Xeon).", "HSE06 levels in VASP, 4 runs (100 atoms): 163 to 272 s each on 16 vCPUs (AMD EPYC).", "r²SCAN optical spectrum in VASP, 4 runs (100 atoms): 901 to 1,140 s each on 16 vCPUs (AMD EPYC).", "r²SCAN response to a field in VASP, 2 runs (100 atoms): 3,683 to 4,173 s each on 16 vCPUs (AMD EPYC).", "r²SCAN+rVV10 force constants in VASP, 2 runs (100 atoms): 810 to 1,158 s each on 16 vCPUs (AMD EPYC)."]}